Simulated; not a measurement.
{"formula": "ErCu4Al8", "space_group": "I4/mmm", "property": "optical response and colour of a metal", "method": {"name": "r²SCAN", "program": "our DFT code", "known_error": "In our tests on 21 metals, its reflectance near 633 nm missed the measured one by 4 percentage points in the median, but by 19 to 28 in copper, TiN and AuAl₂, and in an earlier test by 38 in VN."}, "notes": ["The spectrum is that of independent particles, without local fields or spin–orbit coupling. The free electrons' damping isn't calculated, but taken as 0.1 eV. The transitions between bands are smeared by 0.1 eV, and their lifetimes, which would smooth peaks and dips, are left out.", "A reflectance is a flat surface's at normal incidence, and the colour is that of its mirror reflection in daylight. They and ε are means over polarisations. The film is free-standing and has that mean ε, and the sunlight is AM1.5G. The sphere is far smaller than the wavelength, and a value for a range is a mean over photon energy. The dip is the lowest clear local minimum from 390 to 750 nm, and its place is only rough.", "r²SCAN puts the filled d bands of Cu too high, so any transitions from them begin too low, in a true metal by some tenths of an eV. The 4f electrons of Er are held in the core, so every transition from or to them is missing.", "The lowest plasmon is taken as the first energy at which ε₁ rises through zero with an ε₂ under 2, or under 5 if that zero is sharp. The strongest peak of energy loss can lie far higher. Over 8 eV ε₁ often grazes zero, so the plasmon can be many eV wide, and another zero could have counted. Its energy hasn't been tested against measurement.", "The remaining notes are on the crystal's structure and ground state.", "Er is calculated as trivalent, with its 4f electrons held in the core, so their moment and levels are left out. Its PAW file is pslibrary's, regenerated with an added f projector that was set by agreement with VASP."], "structure": {"cell": {"a": 8.725, "c": 5.078}, "sites": [["Er", "2a", 0, 0, 0], ["Cu", "8f", 0.25, 0.25, 0.25], ["Al", "8i", 0.348, 0, 0], ["Al", "8j", 0.2815, 0.5, 0]], "relaxed_in": "r²SCAN", "starting_structure": "a calculated one from the Materials Project"}, "values": {"unscreened_plasma_energy_of_free_electrons_eV": 4.49, "least_unscreened_plasma_energy_over_polarisations_eV": 4.42, "polarisation_of_plasmon_and_onset": "none, as they are those of the mean ε", "lowest_plasmon_eV": 16.4, "interband_onset_eV": null, "reflectance_percent": {"450 nm": 67, "550 nm": 65, "633 nm": 64, "650 nm": 63}, "permittivity_at_633_nm": {"ε1": -3.7, "ε2": 34}, "dip_in_reflectance": {"wavelength_nm": 650, "reflectance_percent": 63}, "interband_ε2": {"0.5 eV": 79, "0.75 eV": 77, "1 eV": 55, "1.25 eV": 51, "1.5 eV": 41, "2 eV": 34, "3 eV": 22, "5 eV": 6.4}, "plasmonic_quality_−ε1/ε2_at_633_nm": 0.11, "colour_CIELAB": {"L*": 84, "a*": 0, "b*": -1, "C*": 1}, "sunlight_absorbed_by_an_opaque_piece_percent": 32, "daylight_through_a_10_nm_film_percent": 12, "width_of_hyperbolic_range_eV": 0.0, "absorption_of_a_small_sphere_in_water_um2_per_um3": {"400 to 700 nm": 8.9, "700 to 1350 nm": 3.3}, "mean_interband_ε2_from_800_to_2500_nm": 60}, "ground_state": {"method": "r²SCAN", "program": "our DFT code", "energy_above_hull_meV_per_atom": 0, "magnetic_order_without_4f_moments": "none"}, "notes_on_the_results": {"notes": ["The free electrons' plasma energy is 4.49 eV (4.4 across c and 4.6 along c). With the transitions between bands, the lowest plasmon lies at 16.40 eV, where the mean ε₁ rises through zero and ε₂, with the free electrons' part, is 0.37.", "The mean ε₂ of the transitions between bands is already over 1 at 0.3 eV, the lowest energy that is looked at, so no onset is given. A clear window, in which it stays under 1 just above the plasmon, is looked for only where the plasmon lies under 5 eV.", "At 633 nm, depending on the polarisation, it reflects 62% across c and 67% along c, a contrast of 5 points.", "The absorption of a small sphere of it in water has no strong, clear peak between 0.5 and 5 eV, but rises to 70 μm² per μm³ by 5 eV. The sphere's plasmon needs ε₁ near −3.5 and a small ε₂.", "From 0.55 eV to 0.66 eV, ε₁ is negative for one polarisation and positive for another. But to count as hyperbolic it has to be larger in size than ε₂ in both, and no such range is 0.05 eV wide. Within that stretch it comes nearest at 0.60 eV, where ε is −14 + 85i across c and 6.0 + 97i along c."]}, "run_times": {"this_property": ["Our DFT code, r²SCAN single point with independent-particle optics (13 atoms, 320 k-points, 65 empty bands): 18 min on 4 vCPUs (AMD EPYC)."]}}